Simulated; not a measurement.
{"formula": "Mg3CuGa2", "space_group": "Ibam", "property": "relaxed structure and formation energy", "method": {"name": "r²SCAN", "program": "dft", "known_error": "On alloys and other crystals with few anions or none in our tests, it missed measured formation enthalpies by 0.05 eV per atom and volumes by 1.5% on average. Its competing phases and elements may have used any of our builds. Put on one zero, their energies agreed within 0.13 meV per atom in nine of ten, but about one magnetic run in fifty ended in another state."}, "notes": ["The hull is built from a list of measured and predicted phases of these elements, in the same method. Most of those were relaxed by a learned potential and then loosely by DFT, which in a few left the potential's cell as it was.", "In our tests the cohesive energies of 22 transition metals missed by 0.4 eV per atom on average, and a compound carries its elements' errors in proportion.", "The states at the Fermi level are averaged over about 0.1 eV.", "A label such as Mg1 counts that element's sites, in the structure's order.", "The formation energy is relative to hcp Mg, fcc Cu and α-Ga.", "Our list of phases has no other structure of this formula, so none was compared."], "structure": {"cell": {"a": 5.443, "b": 14.426, "c": 5.554}, "sites": [["Mg", "4a", 0, 0, 0.25], ["Mg", "8j", 0.2167, 0.182, 0], ["Cu", "4b", 0.5, 0, 0.25], ["Ga", "8j", 0.208, 0.3744, 0]], "relaxed_in": "r²SCAN", "before_relaxation": {"source": "a calculated one from the Alexandria database", "space_group": "Ibam", "cell": {"a": 5.494, "b": 14.673, "c": 5.585}, "sites": [["Mg", "4a", 0, 0, 0.25], ["Mg", "8j", 0.2096, 0.1833, 0], ["Cu", "4b", 0.5, 0, 0.25], ["Ga", "8j", 0.2032, 0.3741, 0]]}}, "values": {"formation_energy_eV_per_atom": -0.087, "energy_above_hull_meV_per_atom": 102, "cohesive_energy_eV_per_atom": 2.54, "band_gap_eV": 0.0, "states_at_fermi_level_per_eV_per_atom": 0.28, "unenhanced_sommerfeld_coefficient_mJ_per_K2_per_mol_of_atoms": 0.66, "density_g_per_cm3": 4.2, "volume_Å3_per_atom": 18.17, "magnetic_order": "none", "dimensions_of_bonding": 3, "is_polar": false, "nearest_neighbours_Å": {"Cu–Ga": 2.55, "Mg–Cu": 2.72, "Mg–Ga": 2.78}, "neighbours": {"Mg1": "2 Cu at 2.72 Å, 6 Mg (2 at 2.78 and 4 at 3.20 Å) and 4 Ga at 2.78 Å [distorted cuboctahedron]", "Mg2": "5 Ga at 2.78 to 2.92 Å, 6 Mg (2 at 3.20, 2 at 3.35 and 2 at 3.42 Å) and 2 Cu at 3.35 Å", "Cu": "4 Ga at 2.55 Å, 2 Mg at 2.72 Å and 2 Cu at 2.78 Å", "Ga": "2 Cu at 2.55 Å and 7 Mg at 2.78 to 2.92 Å"}, "shortest_distances_of_other_pairs_Å": {"Ga–Ga": 3.58}, "lowest_mixture_of_other_formulas": [{"formula": "Mg2Ga", "space_group": "P-62c", "share_of_atoms": 0.5, "formation_energy_eV_per_atom": -0.154, "structure_is_from": "the Materials Project"}, {"formula": "MgCuGa", "space_group": "Cmcm", "share_of_atoms": 0.5, "formation_energy_eV_per_atom": -0.224, "structure_is_from": "our own calculations"}], "energy_above_that_mixture_meV_per_atom": 102}, "notes_on_the_results": {"notes": ["DFT reaches this structure both by itself and after a learned potential has taken the relaxation's first steps. No distortion of lower symmetry was looked for, except any that an order of spins or orbitals brings, so the crystal may be unstable against one.", "No moments survive from a start with parallel spins."]}, "run_times": {"relaxation_and_ground_state": ["The learned potential PET-MAD, first guess at the structure, which DFT may not use (12 atoms): 19 s on 4 vCPUs (AMD EPYC).", "r²SCAN single point, 5 runs (12 atoms): from 12 s (147 k-points, light settings) to 29 s (48 k-points, spin-polarised) on 4 vCPUs (Intel Xeon), summing to 96 s.", "r²SCAN relaxation, 2 runs (12 atoms): 20 s (400 k-points, 5 steps) and 25 s (200 k-points, 11 steps) on 16 vCPUs (Intel Xeon).", "r²SCAN relaxation (12 atoms, 64 k-points, 4 steps): 13 s on 4 vCPUs (Intel Xeon).", "r²SCAN single point with band energies (12 atoms, 200 k-points, bands at 162 k-points): 12 s on 16 vCPUs (Intel Xeon).", "Together these used 24 vCPU-minutes."]}}